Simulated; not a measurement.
{"formula": "InGa3O6", "space_group": "P-1", "property": "point defect", "of": {"defect": "Ga on In's site"}, "method": {"name": "r²SCAN supercell at one k-point, searched from several starting structures in PBEsol, corrected for its size, and set against HSE06's band edges", "program": "VASP 6.6.1, with our DFT code for the band edges and the permittivity, and pydefect 0.10.1 for the correction", "known_error": "This sort of defect wasn't checked systematically, but donors' levels deeper than 0.1 eV were 0.4 eV from measured ones on average, and anion vacancies' 0.6 eV, and localised holes were up to 0.8 eV too deep; formation energies were 0.5 eV off for Schottky and Frenkel pairs, nearly all in halides, and a like calculation of neutral oxygen vacancies was 0.8 eV off."}, "notes": ["Charges from +2 to −2 were calculated, in a supercell of 80 atoms whose images lie 9.7 Å apart. There, at one mean-value k-point, away from Γ, VASP relaxed 15 defect structures with PBEsol, and then, with r²SCAN, the best at each charge that the defect held. A relaxation stops, often at its first step in the second functional, once it is predicted to gain under 4 meV more in the first or 8 meV in the second, and that gain is counted. One that runs out of steps may have up to 50 meV left. The size correction (after Kumagai and Oba) uses a static permittivity of 9.4 to 12.1 by axis.", "An electron that might trap itself beside it wasn't sought. Only the nearest neighbours are listed, so longer bonds may be left out. HSE06 often makes so wide a gap too narrow, by a few tenths of an eV or, in the widest, by over 2 eV, so levels may lie further from one edge or both than is given, and one just inside the true gap may be missed. The edges' error also passes into the formation energies of charged states, and of those with a shallow or localised carrier.", "The remaining notes are on the crystal's structure and ground state.", "The gap in r²SCAN is typically 20 to 30% too narrow, by our tests."], "caution": "Some of these results are doubtful; see the notes after them.", "structure": {"cell": {"a": 6.289, "b": 6.498, "c": 6.677, "alpha": 72, "beta": 61.95, "gamma": 75.79}, "sites": [["In", "2i", 0.0768, 0.3118, 0.195], ["Ga", "2i", 0.1081, 0.1729, 0.7089], ["Ga", "2i", 0.4052, 0.8117, 0.2941], ["Ga", "2i", 0.4222, 0.6883, 0.8169], ["O", "2i", 0.0628, 0.6664, 0.0614], ["O", "2i", 0.1295, 0.9665, 0.2635], ["O", "2i", 0.2392, 0.3233, 0.4042], ["O", "2i", 0.3013, 0.6778, 0.6035], ["O", "2i", 0.3683, 0.0101, 0.7688], ["O", "2i", 0.4555, 0.3527, 0.9321]], "relaxed_in": "r²SCAN", "starting_structure": "an ordered model of a disordered alloy, made by putting other elements into a structure from the Materials Project or the Crystallography Open Database and relaxing it with the learned potential PET-OMat"}, "values": {"host_band_gap_eV": 3.76, "stable_charges": [1, 0], "transition_levels": [{"charges": "+1/0", "above_valence_band_eV": 0.78, "below_conduction_band_eV": 2.98, "kind": "hole localised at the defect"}], "formation_energy_with_fermi_level_at_valence_band_top_eV": {"+1": -0.77, "0": 0.01}, "formation_energy_with_fermi_level_in_mid_gap_eV": 0.01, "growth_for_these_energies": {"favours_the_defect": "most", "chemical_potentials_from_elements_at_0_K_eV": {"Ga": -0.58, "In": 0.0}, "in_equilibrium_with": ["the phases into which the crystal would decompose, in its place", "solid Ga₂O₃ from the Materials Project"]}, "unpaired_electrons": {"+1": 1, "0": 0}, "capture_of_a_carrier": {"charge_before": 1, "captures": "electron", "zero_phonon_line_eV": 2.98, "relaxation_energy_eV": 1.11, "mean_phonon_energy_meV": 54, "huang_rhys_factor": 20.6, "classical_barrier_to_nonradiative_capture_eV": 0.79, "emission_peak_if_radiative_eV": 1.87, "emission_width_at_300_K_eV": 0.65}}, "ground_state": {"method": "r²SCAN", "program": "our DFT code", "energy_above_hull_meV_per_atom": 12, "magnetic_order": "none"}, "notes_on_the_results": {"notes": ["Aligned by the mean electrostatic potential, HSE06's valence-band top lies 0.84 eV below r²SCAN's, and its conduction-band bottom 0.29 eV above r²SCAN's, whose gap is 2.63 eV with the supercell's settings. Unless it is said below, a deep level stays put while those edges move, so its depth changes by that edge's shift.", "At the level (+1/0) the hole is localised on a pair of O that were 2.85 Å apart. Its energy is taken from the orbital that it empties, in the distorted cell with that orbital filled, since r²SCAN would spread it out, and moves with the valence-band top from r²SCAN to HSE06.", "At a charge of 0, it has 6 O at 1.96 to 2.09 Å, where In had 6 O at 2.11 to 2.22 Å. At a charge of +1 the defect has the localised hole. It is shared by two O, which close from 2.85 to 2.45 Å and hold 48% and 37% of its orbital.", "These energies put the crystal 12 meV per atom above its competing phases of other formulas, which is within the functional's error, so it is taken as level with them, which narrows the chemical potentials' range or fixes them.", "At a charge of +1 the defect can capture an electron from the conduction-band bottom, which frees 2.98 eV. The atoms then move, by 2.4 amu^½ Å in mass-weighted distance, and give 1.11 eV to phonons, so the emission peaks at 1.87 eV. Of that relaxation, 0.32 eV is the correction for the cell's size, mostly for the ions' polarisation beyond it. The motion and its forces are only those within the cell. By the forces that set off that motion, the phonons' mean energy is 54 meV, and so the Huang–Rhys factor is 21. That makes the band 0.57 eV wide at half its height in the cold, and 0.65 eV at 300 K. The two states' parabolas cross 0.79 eV up, which is the classical barrier to capture without light. Any error in HSE06's gap passes into these energies. Stiff modes rule the phonons' mean energy, so the Huang–Rhys factor is a lower bound. In our tests in GaN, this method's emission peaks were 0.15 to 0.9 eV too low.", "By this method a hole also traps itself in the perfect crystal, by 0.55 eV, so no more than the rest of its depth binds it to the defect.", "With the Fermi level at the valence-band top, the formation energy is 0.40 eV at a charge of +2. By these runs that charge is never stable, and in a larger cell the defect may not keep it.", "O₂ is taken as no richer than at 1000 K and 1 bar, and all else is at 0 K. With the Fermi level less than 0.77 eV above the valence-band top its energy is below zero, so it would form until it had pushed the Fermi level back."]}, "run_times": {"this_property": ["Our DFT code, r²SCAN single point (20 atoms, 48 k-points): 10 s on 4 vCPUs (AMD EPYC).", "Our DFT code, HSE06 single point with band energies (20 atoms, 48 k-points, bands at 3 k-points): 2.9 min on 16 vCPUs (AMD EPYC).", "Our DFT code, r²SCAN single point with band energies (20 atoms, 100 k-points, bands at 4 k-points): 9 s on 16 vCPUs (AMD EPYC).", "Our DFT code, r²SCAN DFPT Γ-point phonons, permittivity and Born charges with their ground state (20 atoms, 80 k-points, 80-point k-mesh for the density and further k-points of its own for the field's response): 2.5 min on 16 vCPUs (AMD EPYC).", "pydefect, finite-size charge corrections, 21 runs: 2 to 5 s each on 4 vCPUs, summing to 56 s.", "Its runs, timed or not, include those on the perfect crystal, and any on an element, but not those behind its hull of competing phases."]}}